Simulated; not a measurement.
{"formula": "TaMoCo6", "space_group": "P-6m2", "property": "orbital make-up of the electronic states", "method": {"name": "r²SCAN, with Löwdin's projections of the states", "program": "our DFT code", "known_error": "In our tests on 61 crystals, our DFT code and VASP agreed within 0.05 eV on a centre and 1 point on a share nine times in ten, but another choice of orbitals often changes a share by 10 to 60% of itself, and typically moves a centre by 0.1 eV, or by 0.3 for an early metal's d and 0.7 for a metal's p."}, "notes": ["Our DFT code projects the states on free atoms' orbitals, made orthogonal by Löwdin's method, and our own script averages over energy, so counts and shares are approximate.", "A shell's centre is the mean energy of the middle 80% of its filled states, over all its element's atoms, and its marks are the means around their 10% and 90% points. Its count includes its share of the bonds, so a formally empty shell has one too.", "Energies are from the Fermi level, and states are counted down to −12 eV, or −17 for Ta 5d and Mo 4d. A shell may have gaps between its marks, so its centre is a mean and needn't be a level. Weight in a distant band can pull a mark far out, and the centre too.", "Densities of states are of both spins, and are converged to about 5%, except beside narrow peaks and in dips. Those at the Fermi level are averaged over about 0.1 eV, so beside a steep edge they take in its tail.", "The rest of the states lies in shells that aren't named, such as most elements' outer s, or in no orbital, as between the atoms. Most metals' empty p shells aren't projected on, so their neighbours' counts and shares take in part of that weight.", "These states are calculated without spin–orbit coupling, which would split Ta 5d.", "The remaining notes are on the crystal's structure and ground state.", "r²SCAN puts the magnetic metals Cr, Fe and Co too low in energy beside many of their compounds, so one that has been made can seem unstable, most of all where that element is among its competing phases.", "A non-collinear magnetic order, of which none was calculated, may be lower.", "r²SCAN can give a metal moments that are too large, or that the real one lacks, and can choose the wrong order."], "caution": "The crystal's structure or ground state is in some doubt; see the notes after the results.", "values": {"filled_shells": {"Ta 5d": {"electrons_per_atom": 4.2, "centre_eV": -3.13, "lower_mark_eV": -5.2, "upper_mark_eV": -0.8}, "Mo 4d": {"electrons_per_atom": 5.4, "centre_eV": -3.15, "lower_mark_eV": -5.2, "upper_mark_eV": -0.8}, "Co 3d": {"electrons_per_atom": 7.8, "centre_eV": -2.22, "lower_mark_eV": -4.3, "upper_mark_eV": -0.6}}, "states_at_the_fermi_level_per_eV_per_atom": 0.57, "mean_states_per_eV_per_atom_in_ranges_from_the_fermi_level": {"−1.5 to 0 eV": 1.55, "−0.3 to 0 eV": 0.69, "0 to 0.3 eV": 0.62, "0 to 1.5 eV": 0.78}, "shares_at_the_fermi_level_percent": {"Co 3d": 72, "Mo 4d": 10, "Ta 5d": 5, "the rest": 12}, "states_at_the_fermi_level_per_eV_per_atom_of_its_element": {"Ta 5d": 0.24, "Mo 4d": 0.47, "Co 3d": 0.55}}, "structure": {"cell": {"a": 5.104, "c": 4.172}, "sites": [["Ta", "1a", 0, 0, 0], ["Mo", "1d", "1/3", "2/3", 0.5], ["Co", "3j", 0.5037, 0.4963, 0], ["Co", "3k", 0.8259, 0.1741, 0.5]], "relaxed_in": "r²SCAN", "starting_structure": "a calculated one from the Materials Project"}, "ground_state": {"method": "r²SCAN", "program": "our DFT code", "energy_above_hull_meV_per_atom": 73, "magnetic_order": "antiferromagnetic"}, "notes_on_the_results": {"notes": ["Within 1.5 eV of the Fermi level the density of states, per eV and atom and averaged over about 0.1 eV, is highest (1.98) at −1.15 eV. Within 1.5 eV of the Fermi level it is lowest (0.45) at +0.35 eV.", "The remaining notes are on the crystal's structure and ground state.", "Learned potentials relaxed some other structures of this formula and put them higher, and DFT didn't calculate them, so one may still be lower.", "In its magnetic order, a distortion shifts atoms by up to 0.04 Å, which is averaged out in the structure that is given."]}, "run_times": {"this_property": ["Our DFT code, r²SCAN single point with density of states (16 atoms, 252 k-points, 1,664-point k-mesh for the density of states, spin-polarised): 4.8 min on 16 vCPUs (AMD EPYC)."]}}